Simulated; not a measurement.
{"formula": "BaSr3N2H2", "space_group": "Cm", "property": "relaxed structure and formation energy", "method": {"name": "r²SCAN", "program": "dft", "known_error": "On compounds other than oxides and halides in our tests, it missed measured formation enthalpies by 0.06 eV per atom and volumes by 1.6% on average. Its competing phases and elements may have used any of our builds. Put on one zero, their energies agreed within 0.13 meV per atom in nine of ten, but about one magnetic run in fifty ended in another state."}, "notes": ["A learned potential took the relaxation's first steps, and DFT finished it. No distortion of lower symmetry was looked for, except any that an order of spins or orbitals brings, so the crystal may be unstable against one.", "The hull is built from a list of measured and predicted phases of these elements, in the same method. Most of those were relaxed by a learned potential and then loosely by DFT, which in a few left the potential's cell as it was.", "The formation energy leaves out zero-point energy, which matters with so much hydrogen.", "A label such as Sr1 counts that element's sites, in the structure's order.", "The formation energy is relative to bcc Ba, fcc Sr (ferromagnetic in r²SCAN, unlike the real metal; the moments lower that metal by about 8 meV per Sr atom), N₂ molecules and H₂ molecules.", "Our list of phases has no other structure of this formula, so none was compared.", "The gap in r²SCAN is typically 20 to 30% too narrow, by our tests."], "values": {"formation_energy_eV_per_atom": -0.734, "energy_above_hull_meV_per_atom": 11, "cohesive_energy_eV_per_atom": 3.44, "band_gap_eV": 1.86, "gap_is_direct": false, "least_direct_gap_eV": 1.94, "density_g_per_cm3": 4.3, "volume_Å3_per_atom": 20.74, "magnetic_order": "none", "dimensions_of_bonding": 3, "is_polar": true, "nearest_neighbours_Å": {"Sr–N": 2.58, "Ba–N": 2.67, "Sr–H": 2.73}, "neighbours": {"Ba": "3 N (1 at 2.67 and 2 at 2.69 Å) and 3 H (1 at 2.98 and 2 at 3.02 Å) [BaN₃H₃ octahedron, uneven bonds, angles 79 to 95°]", "Sr1 and Sr2": "3 N at 2.58 to 2.62 Å and 3 H at 2.88 to 2.93 Å [SrN₃H₃ octahedron, uneven bonds, angles 77 to 96°]", "Sr3": "3 N at 2.64 Å and 3 H at 2.73 Å [SrN₃H₃ octahedron, uneven bonds, angles 83 to 95°]", "N1": "5 Sr (2 at 2.58, 1 at 2.59 and 2 at 2.64 Å) and 1 Ba at 2.67 Å", "N2": "4 Sr (2 at 2.59, 1 at 2.62 and 1 at 2.64 Å) and 2 Ba at 2.69 Å", "H1": "4 Sr (2 at 2.73, 1 at 2.88 and 1 at 2.93 Å) and 2 Ba at 3.02 Å", "H2": "5 Sr (1 at 2.73, 2 at 2.90 and 2 at 2.91 Å) and 1 Ba at 2.98 Å"}, "shortest_distances_of_other_pairs_Å": {"Sr–Sr": 3.53, "Ba–Sr": 3.62, "Ba–Ba": 3.85}, "lowest_mixture_of_other_formulas": [{"formula": "Sr2NH", "space_group": "R-3m", "share_of_atoms": 0.75, "formation_energy_eV_per_atom": -0.766, "structure_is_from": "the Materials Project"}, {"formula": "Ba2NH", "space_group": "P-3m1", "share_of_atoms": 0.25, "formation_energy_eV_per_atom": -0.68, "structure_is_from": "OQMD"}], "energy_above_that_mixture_meV_per_atom": 11}, "structure": {"cell": {"a": 13.107, "b": 3.845, "c": 6.686, "beta": 100}, "sites": [["Ba", "2a", 0, 0, 0], ["Sr", "2a", 0.2195, 0, 0.7386], ["Sr", "2a", 0.507, 0, 0.5016], ["Sr", "2a", 0.7205, 0, 0.2436], ["N", "2a", 0.1113, 0, 0.3752], ["N", "2a", 0.6162, 0, 0.869], ["H", "2a", 0.3501, 0, 0.1414], ["H", "2a", 0.8573, 0, 0.6011]], "relaxed_in": "r²SCAN", "before_relaxation": {"source": "a calculated one, made by putting other elements into a structure from the Materials Project or the Crystallography Open Database and relaxing it with the learned potential PET-OMat", "space_group": "Cm", "cell": {"a": 13.191, "b": 3.877, "c": 6.733, "beta": 99.76}, "sites": [["Ba", "2a", 0, 0, 0], ["Sr", "2a", 0.2205, 0, 0.7376], ["Sr", "2a", 0.5086, 0, 0.5034], ["Sr", "2a", 0.7212, 0, 0.2423], ["N", "2a", 0.1126, 0, 0.3764], ["N", "2a", 0.6175, 0, 0.8682], ["H", "2a", 0.3501, 0, 0.1366], ["H", "2a", 0.8578, 0, 0.6012]]}}, "notes_on_the_results": {"notes": ["Through its 3 N and 3 H, Ba shares edges with 2 Ba and 10 Sr, and corners with 6 Sr. Through their 3 N and 3 H, Sr1 and Sr3 each share edges with 3 Ba and 9 Sr, and corners with 3 Ba and 3 Sr (Sr–H/N–Sr 170 to 179°). Through its 3 N and 3 H, Sr2 shares edges with 4 Ba and 8 Sr, and corners with 6 Sr (Sr–N/H–Sr 170 to 179°).", "The Ba₂NH in the mixture lies 13 meV per atom below a measured form, which is in space group R-3m (COD 4030485).", "No moments survive from a start with parallel spins.", "The band gap is indirect, from a point near k = (0, 0.52, 0) to the zone-boundary point k = (0.5, 0.5, −0.5). The least direct gap lies at the zone-boundary point k = (0.5, 0.5, −0.5). Here k is in the reciprocal axes of the conventional cell."]}, "run_times": {"relaxation_and_ground_state": ["The learned potential PET-MAD, first guess at the structure, which DFT may not use (8 atoms): 14 s on 4 vCPUs (AMD EPYC).", "r²SCAN single point (8 atoms, 72 k-points, spin-polarised): 11 s on 4 vCPUs (Intel Xeon).", "r²SCAN relaxation (8 atoms, 72 k-points, 5 steps): 34 s on 4 vCPUs (Intel Xeon).", "r²SCAN relaxation (8 atoms, 240 k-points, 2 steps): 14 s on 16 vCPUs (Intel Xeon).", "r²SCAN single point with band energies, 2 runs (8 atoms, 72 k-points): 22 s (bands at 35 k-points) and 31 s (bands at 114 k-points) on 4 vCPUs (Intel Xeon).", "Together these used 11 vCPU-minutes."]}}